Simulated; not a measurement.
{"formula": "CuAs2O4", "space_group": "P4_2/mbc", "property": "relaxed structure and ground state", "method": {"name": "AM05", "program": "VASP 6.6.1", "in_general": "The crystal is relaxed with density functional theory in VASP, a plane-wave PAW code, using AM05, a GGA functional, with spin. DFT starts from a learned potential's guess (PET-MAD or PET-OMat) where that lies near the starting structure, and from the starting structure too where the guess goes far. A few collinear magnetic orders are tried wherever a moment survives, and the relaxation keeps the starting symmetry unless such an order lowers it. All this is at 0 K, for perfectly ordered crystals, without zero-point energy, spin–orbit coupling, a Hubbard U or long-range dispersion forces. VASP gives the energies, forces and stresses, and our own optimiser moves the atoms and the cell, with the stress corrected for the finite cutoff."}, "structure": {"cell": {"a": 9.006, "c": 5.584}, "sites": [["Cu", "4d", 0, 0.5, 0.25], ["As", "8h", 0.1541, 0.213, 0], ["O", "8g", 0.2154, 0.7154, 0.25], ["O", "8h", 0.1128, 0.4068, 0]], "relaxed_in": "AM05", "starting_structure": "a measured one from the Crystallography Open Database", "before_relaxation": {"space_group": "P4_2/mbc", "cell": {"a": 8.592, "c": 5.573}, "sites": [["Cu", "4d", 0, 0.5, 0.25], ["As", "8h", 0.1613, 0.2008, 0], ["O", "8g", 0.2034, 0.7034, 0.25], ["O", "8h", 0.1246, 0.4029, 0]]}}, "values": {"volume_Å3_per_atom": 16.17, "density_g_per_cm3": 4.07, "band_gap_eV": 0.69, "least_direct_gap_eV": 0.87, "magnetic_order": "antiferromagnetic", "net_spin_moment_μB_per_formula_unit": 0.0, "largest_atomic_spin_moment_μB": 0.59}, "measured": ["Measured at an unlisted temperature: a = 8.592 Å and c = 5.573 Å (Pertlik, Mineralogy and Petrology, 1975; COD 9009582). The relaxed volume is 10.1% larger. In the measured cell, the relaxed fractional coordinates put every atom within 0.15 Å of its measured place."], "notes_on_the_results": {"notes": ["Relaxed CuAs₂O₄: space group P4_2/mbc, 28 atoms in the primitive cell, 16.17 Å³ per atom, 4.07 g/cm³", "Neighbours: Cu has 6 O (4 at 1.92 and 2 at 2.74 Å) [CuO₄ square, angles 87 to 94°]. As has 3 O (1 at 1.78 and 2 at 1.83 Å) [AsO₃ trigonal pyramid]. O1 has 2 As at 1.83 Å (127° apart) and 1 Cu at 2.74 Å. O2 has 1 As at 1.78 Å and 2 Cu at 1.92 Å. The shortest Cu–Cu distance is 2.79 Å.", "The strongest bonds, judged by their lengths, form chains, and the shortest contact between those is Cu–O at 2.74 Å.", "Elemental O couldn't be calculated in AM05, so there is no formation energy.", "Magnetism: undecided, since the lowest states are too close to rank with confidence. One has a net moment of 1.0 μB per formula unit, and the results here are for another, which is antiferromagnetic, with no net moment. Spins are opposed in all of the Cu–Cu pairs at 2.79 Å. The spins form alternating (101) layers, 2.4 Å apart. The moments within atomic spheres, whose radii are about 0.4 of each atom's shortest bond and so grow with it, are Cu ±0.59 μB.", "No state is clearly lower than this one, of those found from 11 collinear starts. On the structure relaxed from parallel spins, rougher runs with fewer k-points give the states these energies in meV per Cu, by the share of Cu–Cu pairs that are opposed: half at 2.78 Å and none at 6.33 Å, −3.3; half at 2.78 Å and all at 6.33 Å, −3.2; half at 2.78 Å and half at 6.33 Å, −3.2; none at 2.78 Å and half at 6.33 Å, −0.7; parallel, 0; all at 2.78 Å and half at 6.33 Å, +3.6; this order (all at 2.78 Å and all at 6.33 Å), +4.4. With each relaxed and with the full k-points, this state lies 0.6 meV per Cu below parallel spins. The gap depends on the order: in AM05 and on the same k-points, the other state, with a net moment of 1.0 μB per formula unit, has a gap that is 0.17 eV narrower. The list leaves out further states, from +1.7 up.", "Band gap (AM05): 0.69 eV, indirect, from Γ to A. The least direct gap is 0.87 eV, at a point near k = (0.23, 0.23, 0.5). Here k is in the reciprocal axes of the conventional cell."]}, "run_times": {"this_calculation": ["VASP, AM05 single point, 16 runs: from 7.2 min (28 atoms, 24 k-points, light settings) to 8.4 h (56 atoms, 36 k-points, spin-polarised) on 32 vCPUs, summing to 30 h.", "The learned potential PET-OMat, finite-difference Hessian to precondition DFT's relaxation, 7 runs: from 8 s to 18 s (both of those: 28 atoms) on 4 vCPUs, summing to 88 s.", "VASP, AM05 relaxation, 6 runs (28 atoms, spin-polarised): from 6.6 min to 3.0 h (both of those: 72 k-points, 3 steps) on 32 vCPUs, summing to 7.2 h.", "VASP, AM05 relaxation, unfinished (56 atoms, 3×3×3 k-mesh, spin-polarised): 5.0 h on 32 vCPUs (AMD EPYC).", "VASP, AM05 single point with band energies (28 atoms, 72 k-points, bands at 82 k-points, spin-polarised): 27 min on 32 vCPUs (AMD EPYC).", "Together these used 1378 vCPU-hours."]}}